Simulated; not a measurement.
{"formula": "LiBe2AsH2", "space_group": "P2_1/m", "property": "band gap", "method": {"name": "HSE06, without phonons or spin–orbit coupling, but for the values that name the coupling", "program": "dft", "known_error": "In our tests on 150 semiconductors to which it gave 1 to 4 eV, HSE06 missed the measured gap by 0.3 eV on average, and was up to about 1 eV too narrow in ionic ones."}, "notes": ["HSE06's band edges were sought on its k-mesh, at points where the ground state's bands lie at or near their edges, and where its own levels pointed to a narrower gap. So a place that symmetry doesn't fix is usually taken from those bands, and is only rough.", "Coordinates of k are in the reciprocal axes of the conventional cell."], "structure": {"cell": {"a": 5.961, "b": 4.32, "c": 6.445, "beta": 115.27}, "sites": [["Li", "2e", 0.0067, 0.25, 0.314], ["Be", "4f", 0.353, 0.0003, 0.0912], ["As", "2e", 0.2792, 0.25, 0.7583], ["H", "2e", 0.3241, 0.25, 0.2378], ["H", "2e", 0.8303, 0.25, 0.9452]], "relaxed_in": "r²SCAN", "starting_structure": "a calculated one from the Alexandria database"}, "values": {"band_gap_eV": 3.55, "gap_type": "indirect", "valence_top_at": "zone-boundary point k = (0.5, 0, −0.5)", "conduction_bottom_at": "near k = (0.23, 0.35, 0.07)", "least_direct_gap_eV": 3.91, "least_direct_gap_at": "zone-boundary point k = (0.5, 0, −0.5)", "band_gap_with_spin_orbit_eV": 3.52}, "ground_state": {"method": "r²SCAN", "program": "dft", "energy_above_hull_meV_per_atom": 2, "band_gap_eV": 3.16, "magnetic_order": "none"}, "notes_on_the_results": {"notes": ["The gap with spin–orbit coupling is HSE06's, less the 0.03 eV that the coupling takes from the gap in r²SCAN on this structure."]}, "run_times": {"this_property": ["HSE06 single point with band energies (12 atoms, 48 k-points, bands at 8 k-points): 6 s on 16 vCPUs (AMD EPYC).", "r²SCAN+SOC single point with band energies (12 atoms, 72 k-points, with a search for the band edges over many further k-points): 4 s on 16 vCPUs (AMD EPYC).", "Together these used 2.7 vCPU-minutes.", "Of these, the runs added for a study of the band edges with spin–orbit coupling (methods run: r²SCAN+SOC) used 64 vCPU-seconds.", "A calculation may also rest on runs that weren't added for it."]}}